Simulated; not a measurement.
{"material": "amorphous Hf₂Si₂O₅N₂", "nominal_atomic_percent": {"Hf": 18.18, "N": 18.18, "O": 45.45, "Si": 18.18}, "how_its_cells_were_made": "The learned potential PET-MAD-S 1.6 cooled 6 melts of about 99 atoms (starting temperature 4000 to 4500 K) at 88 to 98 K/ps, with its pressure corrected to DFT's, to 45% of their starting temperature, and then to 300 K in a few ps. VASP, in r²SCAN+rVV10 without spin, then relaxed each glass's atoms and volume at 0 K. Springs kept the hot anions from pairing. So fast a quench leaves more disorder than a real glass has, and the composition may really crystallise or unmix.", "cells": 6, "density": {"method": "The volume that VASP's r²SCAN+rVV10 gave after the learned potential's quench.", "known_error": "It was 4% from the measured density (root mean square) in 45 oxide glasses and dense films.", "g_per_cm3": 6.16}, "thermal_conductivity": {"method": "Calculated by the harmonic theory of Allen and Feldman, in r²SCAN+rVV10 without spin, by our plane-wave PAW DFT code. That relaxed each cell's atoms again at its volume, to 0.003 eV/Å, and found its force constants by perturbation theory, at 500 eV and Γ. They were interpolated to 4×4×4 wavevectors, with the long-ranged forces of the Born charges. A mode's diffusivity sums its couplings to the others by the heat flux, and we gave that sum's delta function a Gaussian's standard deviation of 1.4 meV, which is four spacings of the lower half of the modes. The modes have Bose–Einstein statistics, and the structure is frozen at every temperature. Anharmonicity, the long free paths of sound waves, any electrons' heat and a film's interfaces are left out.", "known_error": "It usually reads low, and it failed its check on films. For about 55 bulk oxide glasses at room temperature, it gave a median 0.8 of the measured value, and 0.65 to 1.1 for eight in ten. About a quarter of those were measured as diffusivities, which we multiplied by our own heat capacities. For 19 oxide and nitride films the median was 0.8 too, but that range was 0.5 to 1.6, and it predicted the changes between one laboratory's films no better than assuming none. In–Zn and In–Ga–Zn oxides read 0.45 to 0.75, and no oxide of Hf or Zr could be checked. Other temperatures are nearly unchecked, and the cold values can be much lower still, as Si₃N₄'s was at 100 K.", "numerical_tests": "In tests on three to fourteen oxide cells each, other k-points, a higher cutoff or HSE06 moved the value at 300 K by under 2%. Twice the atoms moved Al₂O₃'s by 2%, and SiO₂'s by −1 ± 8%. VASP's force constants, with our own sum, agreed within 3% in two cells.", "at_300_k_w_per_m_k": 0.652, "its_standard_error_over_the_cells": 0.02, "by_cell_at_300_k_w_per_m_k": {"1": 0.711, "2": 0.632, "3": 0.611, "4": 0.626, "5": 0.622, "6": 0.713}, "thermal_diffusivity_at_300_k_mm2_per_s": 0.303, "by_temperature_w_per_m_k": {"100 K": 0.314, "150 K": 0.434, "200 K": 0.526, "250 K": 0.597, "300 K": 0.652, "400 K": 0.728, "500 K": 0.775, "600 K": 0.805}}, "minimum_thermal_conductivity": {"method": "Cahill and Pohl's formula, for comparison, with the speeds of sound from Voigt's averages of VASP's r²SCAN+rVV10 elastic constants. For those a learned potential proposed how the ions follow a strain.", "known_error": "For about 75 oxides and nitrides, the value at 300 K was a median 1.0 times the measured one, and 0.7 to 1.6 for eight in ten. Such cells' Young's moduli average about a fifth under the measured ones, so the speeds are probably a tenth low.", "longitudinal_and_transverse_speeds_km_per_s": [5.08, 2.76], "at_300_k_w_per_m_k": 0.96, "at_high_temperature_w_per_m_k": 1.1}, "thermodynamics": {"method": "Our harmonic sums over the same r²SCAN+rVV10 modes of our DFT code, at constant volume.", "known_error": "They weren't checked against measurements. They leave out anharmonicity, expansion, the glass transition and the configurational entropy.", "heat_capacity_j_per_g_k": {"100 K": 0.136, "150 K": 0.206, "200 K": 0.264, "250 K": 0.312, "300 K": 0.35, "400 K": 0.404, "500 K": 0.439, "600 K": 0.461}, "vibrational_entropy_at_300_k_j_per_k_and_mole_of_atoms": 16.8, "zero_point_energy_mev_per_atom": 87.1}, "vibrations": {"method": "Our sums over the same harmonic r²SCAN+rVV10 modes and Allen–Feldman diffusivities of our DFT code, with the cells pooled. A participation ratio is 1 where all atoms share a mode's energy equally.", "known_error": "They weren't checked against measurements. In four cells of various glasses, VASP's wavenumbers agreed within about 5 cm⁻¹ (root mean square). So small a cell describes the lowest band poorly, and overstates a localised mode's participation ratio.", "columns": ["per cent of the modes", "their mean diffusivity in mm²/s", "per cent of the conductivity at 300 K", "their mean participation ratio at Γ", "per cent of the infrared intensity at Γ, by the Born charges of every cell"], "by_wavenumber_per_cm": {"0 to 100": [8.1, 0.534, 21.4, 0.17, 0.6], "100 to 200": [15.0, 0.329, 23.5, 0.27, 2.7], "200 to 300": [12.8, 0.285, 16.1, 0.37, 5.7], "300 to 400": [12.0, 0.266, 12.7, 0.35, 8.4], "400 to 500": [11.6, 0.248, 9.9, 0.34, 12.0], "500 to 600": [9.9, 0.241, 6.9, 0.29, 11.8], "600 to 700": [6.5, 0.226, 3.5, 0.23, 9.5], "700 to 800": [6.0, 0.194, 2.2, 0.19, 10.2], "800 to 900": [5.8, 0.201, 1.7, 0.16, 13.1], "900 to 1000": [6.0, 0.17, 1.1, 0.13, 13.0], "1000 to 1100": [4.5, 0.216, 0.8, 0.11, 10.0], "1100 to 1200": [1.5, 0.127, 0.1, 0.05, 2.9], "1200 to 1300": [0.1, 0.229, 0.0, 0.03, 0.1]}}, "dielectric_response": {"method": "Perturbation theory in r²SCAN+rVV10 by our DFT code, on a shifted 2×2×2 mesh, with the ions' part from the harmonic modes at Γ. One soft mode can dominate that part in a cell, so these are medians over every cell.", "known_error": "These weren't themselves checked against measurements. In 356 oxide cells both constants were a median 2% above those of a method in VASP, whose static constant erred by about 25% against measured oxides. That one was 1.6 to 1.8 times too high for five of nine films with much La or Zr, and only 0.4 to 0.6 of the four highest measured constants, those of Nb₂O₅, SrTa₂O₆, LaLuO₃ and a bismuth borate.", "electronic_dielectric_constant": 3.86, "static_dielectric_constant": 12.3, "mean_born_charges_e": {"Hf": 4.63, "N": -2.6, "O": -2.16, "Si": 3.41}}, "run_times": ["r²SCAN+rVV10 relaxation, perturbation theory with a field and Allen–Feldman sums in our DFT code, 6 runs (99 atoms): 530 to 693 s each on 16 vCPUs (AMD EPYC)."]}